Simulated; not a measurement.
{"film": "amorphous In–Ga–Zn oxide (In:Ga:Zn = 5:1:3)", "defect": "an oxygen vacancy", "method": "Plane-wave PAW DFT in VASP 6.6.1, with the potentials In_d, Ga_d_GW, Zn, O and H, at 450 eV, in a periodic amorphous cell of about 72 metal atoms, made self-consistent at the one k-point (¼, ¼, ¼). Each run begins with a rough one in PBEsol, which in a charged cell gives a BRMIX warning, as it starts from neutral atoms. Every run is a single point at a structure that r²SCAN relaxed in our DFT code, in a cell that a learned potential had quenched. A defect's structure is a minimum from a search about one site. It needn't be the lowest there, nor its charge the stable one. The cell has one defect for about 100 O, and a uniform background cancels any charge. Its O are matched to the perfect film's by the least movement, which also names any vacant site, and a distance from the defect is from the nearest of that site and its H. The O K edge is the absorption of X-rays by one O's 1s electron, in the dipole approximation, as the mean of three polarisations. The cell is made self-consistent, without spin, with a whole 1s electron or half of one taken from that O and from the cell, in the meta-GGA r²SCAN or LAK. With that density held, the empty levels are found at four special k-points. A line's energy is its level, plus the cost in total energy of the whole hole in the same functional, plus one constant for each method, which puts crystalline ZnO's highest peak at 537.6 eV, the median of seven published spectra, which span 1.1 eV. Lines are Gaussians, 1 eV wide at half height, and there are no vibrations or excitations of a second electron. Everything is for 528 to 548 eV. The edge is where the cross-section first reaches 0.25 Mb, the mean energy is weighted by it, and a peak is a maximum that stands out by 3% of the highest. An initial-state shift is the depth of r²SCAN's 1s level with no hole, less the mean in the perfect cell. For that, the levels of the half of the atoms that lie furthest from the defect are aligned with the perfect cell's. The O is the hydroxyl's, or at a vacancy the one within 4 Å whose level the vacancy changes most, up or down. It's compared with the O at the same site of the perfect film. A film's spectrum would be the mean over all its O. In, Ga and Zn count as bonded to O within 2.65, 2.35 and 2.5 Å, and to H within 2.45, 2.2 and 2.25, and H to O within 1.3.", "film's_making": "The film is modelled by 6 cubic, periodic and stoichiometric cells of 168 atoms, with no surface and no hydrogen of their own. A learned potential cooled each from a melt, at 10 K/ps from 1,900 to 700 K, at no pressure. 2 more of this film's cells were dropped for beginning to crystallise. r²SCAN relaxed the cells to zero pressure, though a cube keeps a shear stress of about 1 GPa, and aged them: it put a vacancy (neutral, and +2) or a proton at each O, or a hydride beside each metal atom, relaxed, undid that and relaxed again, and kept any form that was over 0.04 eV lower with no O–O or metal–metal bond. A wider search can still find lower ones. A sputtered or ALD film isn't made so, and its structure may differ.", "known_errors": "At three sites in r²SCAN with a whole hole, a 3×3×3 mesh in place of the four k-points changed the cross-section by 1% on average, and moved the edge and peaks by at most 0.1 eV, though a faint peak can come or go. No larger cell was tried, and no second code has repeated a spectrum.", "lab_check": "Six measured peaks of crystalline β-Ga₂O₃, In₂O₃ and Mg(OH)₂ were compared with our nearest ones. On the scale that we had fixed beforehand, from the highest peaks of ZnO and MgO, r²SCAN's with a whole hole were 1.0 eV off on average, or 30% of the peaks' spacing, which misses our bar of 15%. That matched different peaks of MgO, so after seeing the spectra we set the scale here on ZnO alone. On it the miss is 0.5 eV (15%) with a whole hole in either functional, which is no fresh test. Half a hole does as well on the oxides, but gives no separate first peak in the hydroxide. The heights weren't checked, and we found no measured spectrum of a film like these or of a defect.", "series": "O K edges: oxygen vacancies in amorphous In–Ga–Zn oxide (In:Ga:Zn = 5:1:3)", "cell": {"name": "cell 3, site 114", "atoms_with_no_defect": "In40 Ga8 Zn24 O96", "side_Å": 12.96, "film's_density_g/cm³": 6.31}, "charge": "0", "metals_about_the_vacant_site_in_the_perfect_film": "In3Zn", "atoms_within_4_Å_of_the_defect_or_described_below,_by_their_numbers_in_this_cell,_xyz_in_Å": "the vacant site: 0.00 0.00 0.00; In 18: 1.58 -0.50 0.34; O 123: -1.56 -0.45 -0.64; In 30: -0.13 1.91 -0.24; Zn 57: -1.15 -1.84 0.55; In 16: -0.83 -0.36 -2.55; O 81: 0.57 -2.68 0.60; O 93: 0.96 -1.35 -2.29; O 97: -0.11 1.59 -2.50; O 109: -2.25 2.18 0.26; O 126: -0.21 2.12 2.50; O 73: 3.04 0.57 -1.19; O 155: 1.64 2.99 0.20; O 79: -1.31 -1.96 2.61; In 27: -3.46 0.41 -0.60; O 82: 2.69 -1.19 1.98; In 3: -2.30 1.70 2.31; Zn 48: 2.64 -0.42 -2.80; O 120: -3.53 0.03 1.65; O 164: -2.82 1.15 -2.50; O 108: -2.93 -2.68 0.39", "about_this_form": ["In r²SCAN this form's highest filled level lies 0.3 to 0.7 eV under the conduction edge. "], "O": "atom 108", "is": "the most changed O within 4 Å", "neighbours_(and_how_many_O_each_metal_has)": "Ga at 1.86 Å (4 O), Zn at 1.98 Å (4 O), In at 2.19 Å (6 O), In at 2.21 Å (5 O)", "from_the_defect_Å": 3.99, "in_the_perfect_film": "Ga at 1.89 Å (5 O), Zn at 2.06 Å (5 O), In at 2.10 Å (6 O), In at 2.12 Å (5 O)", "moved_from_there_Å": 0.22, "initial-state_shift_in_r²SCAN_eV": 0.46, "of_which_the_change_from_the_perfect_film_eV": 0.5, "absorption_in_the_perfect_film": {"cross-section_in_Mb_at_every_0.5_eV_from_528_eV": {"r²SCAN, whole hole": "0.00 0.00 0.00 0.00 0.00 0.01 0.03 0.09 0.18 0.30 0.48 0.69 0.91 1.10 1.15 0.96 0.73 0.64 0.64 0.62 0.57 0.59 0.60 0.55 0.54 0.57 0.60 0.54 0.47 0.48 0.56 0.59 0.53 0.45 0.40 0.37 0.35 0.36 0.40 0.41 0.44", "r²SCAN, half a hole": "0.00 0.00 0.00 0.00 0.01 0.04 0.08 0.14 0.21 0.32 0.45 0.62 0.82 1.00 1.17 1.08 0.88 0.81 0.83 0.74 0.71 0.75 0.70 0.65 0.65 0.71 0.70 0.60 0.55 0.61 0.68 0.68 0.61 0.53 0.47 0.43 0.42 0.44 0.44 0.47 0.52", "LAK, whole hole": "0.00 0.00 0.00 0.00 0.00 0.01 0.04 0.10 0.18 0.30 0.47 0.67 0.91 1.11 1.11 0.90 0.71 0.62 0.61 0.59 0.53 0.55 0.55 0.52 0.52 0.54 0.57 0.52 0.45 0.47 0.55 0.57 0.50 0.43 0.39 0.36 0.34 0.36 0.39 0.40 0.44"}, "peaks_in_eV_(and_Mb)": {"r²SCAN, whole hole": "534.8 (1.16), 538.8 (0.60), 540.9 (0.60), 543.4 (0.59)", "r²SCAN, half a hole": "535.1 (1.18), 538.5 (0.75), 540.7 (0.72), 543.3 (0.69)", "LAK, whole hole": "534.7 (1.15), 541.0 (0.57), 543.3 (0.58)"}, "edge_eV": {"r²SCAN, whole hole": 532.33, "r²SCAN, half a hole": 532.2, "LAK, whole hole": 532.31}, "mean_energy_eV": {"r²SCAN, whole hole": 539.05, "r²SCAN, half a hole": 539.24, "LAK, whole hole": 539.03}}, "absorption_with_the_defect": {"cross-section_in_Mb_at_every_0.5_eV_from_528_eV": {"r²SCAN, whole hole": "0.00 0.00 0.00 0.00 0.00 0.00 0.01 0.05 0.12 0.25 0.44 0.73 0.97 1.09 1.06 1.04 0.96 0.79 0.73 0.70 0.68 0.67 0.66 0.61 0.60 0.58 0.55 0.50 0.43 0.40 0.44 0.50 0.49 0.43 0.38 0.36 0.32 0.30 0.31 0.34 0.36", "r²SCAN, half a hole": "0.00 0.00 0.00 0.00 0.00 0.02 0.04 0.09 0.17 0.27 0.43 0.61 0.84 1.02 1.01 1.06 1.07 1.01 0.93 0.89 0.86 0.82 0.79 0.77 0.75 0.74 0.73 0.62 0.50 0.50 0.58 0.61 0.58 0.52 0.47 0.41 0.37 0.37 0.38 0.39 0.43", "LAK, whole hole": "0.00 0.00 0.00 0.00 0.00 0.00 0.02 0.05 0.13 0.27 0.45 0.72 0.96 1.07 1.04 1.02 0.92 0.75 0.70 0.66 0.63 0.63 0.62 0.58 0.57 0.55 0.53 0.49 0.42 0.40 0.43 0.49 0.48 0.42 0.37 0.35 0.32 0.30 0.32 0.34 0.35"}, "peaks_in_eV_(and_Mb)": {"r²SCAN, whole hole": "534.6 (1.10), 543.7 (0.51)", "r²SCAN, half a hole": "535.7 (1.08), 543.5 (0.61)", "LAK, whole hole": "534.6 (1.07), 543.7 (0.49)"}, "edge_eV": {"r²SCAN, whole hole": 532.5, "r²SCAN, half a hole": 532.43, "LAK, whole hole": 532.44}, "mean_energy_eV": {"r²SCAN, whole hole": 538.8, "r²SCAN, half a hole": 539.08, "LAK, whole hole": 538.79}}, "change_from_the_perfect_film_eV": {"edge": {"r²SCAN, whole hole": 0.17, "r²SCAN, half a hole": 0.23, "LAK, whole hole": 0.14}, "mean energy": {"r²SCAN, whole hole": -0.24, "r²SCAN, half a hole": -0.15, "LAK, whole hole": -0.24}}, "run_times": ["r²SCAN ground state, with core levels and field gradients, in VASP, 2 runs (167 to 168 atoms): 543 to 597 s each on 16 vCPUs (Intel Xeon).", "r²SCAN single point with a core hole, and its absorption at that density, in VASP, 2 runs (167 to 168 atoms): 1,892 to 2,045 s each on 16 vCPUs (Intel Xeon).", "r²SCAN single point with half a core hole, and its absorption at that density, in VASP, 2 runs (167 to 168 atoms): 1,727 to 3,105 s each on 16 vCPUs (AMD EPYC).", "LAK single point with a core hole, and its absorption at that density, in VASP, 2 runs (167 to 168 atoms): 2,013 to 2,312 s each on 16 vCPUs (Intel Xeon).", "LAK ground state, with core levels and field gradients, in VASP, 2 runs (167 to 168 atoms): 601 to 611 s each on 16 vCPUs (AMD EPYC, Intel Xeon)."]}